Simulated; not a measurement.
{"formula": "SrPt3Ge2", "space_group": "P6_3/mmc", "property": "relaxed structure and formation energy", "method": {"name": "r²SCAN", "program": "our DFT code", "known_error": "On alloys and other crystals with few anions or none in our tests, it missed measured formation enthalpies by 0.05 eV per atom and volumes by 1.5% on average. Its competing phases and elements may have used any of our builds. Put on one zero, their energies agreed within 0.13 meV per atom in nine of ten, but about one magnetic run in fifty ended in another state."}, "notes": ["A learned potential took the relaxation's first steps, and DFT finished it. No distortion of lower symmetry was looked for, except any that an order of spins or orbitals brings, so the crystal may be unstable against one.", "The values with spin–orbit coupling rest on a further run, with no atom moved. All the others leave it out. In our tests on six compounds, our DFT code and VASP differed by 0.01 eV per atom on average in the coupling's effect on the formation energy.", "The hull is built from a list of measured and predicted phases of these elements, in the same method. Most of those were relaxed by a learned potential and then loosely by DFT, which in a few left the potential's cell as it was.", "In our tests the cohesive energies of 22 transition metals missed by 0.4 eV per atom on average, and a compound carries its elements' errors in proportion.", "The states at the Fermi level are averaged over about 0.1 eV.", "A label such as Pt1 counts that element's sites, in the structure's order.", "The formation energy is relative to fcc Sr (ferromagnetic in r²SCAN, unlike the real metal; the moments lower that metal by about 8 meV per Sr atom), fcc Pt and diamond Ge.", "Our list of phases has no other structure of this formula, so none was compared."], "values": {"formation_energy_eV_per_atom": -0.731, "energy_above_hull_meV_per_atom": 50, "cohesive_energy_eV_per_atom": 5.16, "band_gap_eV": 0.0, "states_at_fermi_level_per_eV_per_atom": 0.37, "unenhanced_sommerfeld_coefficient_mJ_per_K2_per_mol_of_atoms": 0.87, "density_g_per_cm3": 11.71, "volume_Å3_per_atom": 19.34, "magnetic_order": "none", "formation_energy_with_spin_orbit_eV_per_atom": -0.701, "band_gap_with_spin_orbit_eV": 0.0, "states_at_fermi_level_with_spin_orbit_per_eV_per_atom": 0.4, "dimensions_of_bonding": 3, "is_polar": false, "nearest_neighbours_Å": {"Pt–Ge": 2.49, "Pt–Pt": 2.8, "Sr–Ge": 3.33}, "neighbours": {"Sr": "6 Ge at 3.33 Å and 8 Pt (6 at 3.40 and 2 at 3.61 Å)", "Pt1": "6 Pt at 2.80 Å, 6 Ge at 2.85 Å and 2 Sr at 3.61 Å", "Pt2": "4 Ge (3 at 2.49 and 1 at 2.68 Å), 3 Pt at 2.80 Å and 3 Sr at 3.40 Å", "Ge": "7 Pt (3 at 2.49, 1 at 2.68 and 3 at 2.85 Å) and 3 Sr at 3.33 Å"}, "shortest_distances_of_other_pairs_Å": {"Ge–Ge": 3.73}, "lowest_mixture_of_other_formulas": [{"formula": "SrPt2Ge2", "space_group": "P2_1/c", "share_of_atoms": 0.417, "formation_energy_eV_per_atom": -0.858, "structure_is_by_analogy": true}, {"formula": "SrPt5Ge3", "space_group": "Pnma", "share_of_atoms": 0.375, "formation_energy_eV_per_atom": -0.673, "structure_is_by_analogy": true}, {"formula": "SrPt3Ge", "space_group": "Cmcm", "share_of_atoms": 0.208, "formation_energy_eV_per_atom": -0.825, "structure_is_by_analogy": true}], "energy_above_that_mixture_meV_per_atom": 50}, "structure": {"cell": {"a": 4.308, "c": 14.443}, "sites": [["Sr", "2b", 0, 0, 0.25], ["Pt", "2a", 0, 0, 0], ["Pt", "4f", "1/3", "2/3", 0.0891], ["Ge", "4f", "1/3", "2/3", 0.5963]], "relaxed_in": "r²SCAN", "before_relaxation": {"source": "a calculated one from the Alexandria database", "space_group": "P6_3/mmc", "cell": {"a": 4.355, "c": 14.423}, "sites": [["Sr", "2b", 0, 0, 0.25], ["Pt", "2a", 0, 0, 0], ["Pt", "4f", "1/3", "2/3", 0.0912], ["Ge", "4f", "1/3", "2/3", 0.5966]]}}, "notes_on_the_results": {"notes": ["The relaxed crystal is itself among the listed phases, one built by analogy with a form of SrNi₃Ge₂.", "No lower state came from starting with parallel spins."]}, "run_times": {"relaxation_and_ground_state": ["The learned potential PET-MAD, first guess at the structure, which DFT may not use (12 atoms): 14 s on 4 vCPUs (AMD EPYC).", "Our DFT code, r²SCAN single point, 5 runs (12 atoms): from 11 s (192 k-points, light settings) to 32 s (576 k-points) on 4 vCPUs (Intel Xeon), summing to 1.8 min.", "Our DFT code, r²SCAN relaxation (12 atoms, 243 k-points, 6 steps): 14 s on 16 vCPUs (Intel Xeon).", "Our DFT code, r²SCAN single point with band energies (12 atoms, 243 k-points, bands at 101 k-points): 19 s on 16 vCPUs (Intel Xeon).", "Our DFT code, r²SCAN single point with density of states (12 atoms, 98 k-points, 784-point k-mesh for the density of states): 25 s on 4 vCPUs (Intel Xeon).", "Our DFT code, r²SCAN+SOC single point with density of states (12 atoms, 98 k-points, 784-point k-mesh for the density of states): 23 s on 16 vCPUs (AMD EPYC).", "Together these used 25 vCPU-minutes."]}}